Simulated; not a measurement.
{"formula": "AgGaCl4", "space_group": "I-4", "property": "effective masses", "method": {"name": "r²SCAN+rVV10 without spin–orbit coupling or phonons, as the bare bands' conductivity masses, averaged over each edge's carriers at 300 K", "program": "The DFT code and BoltzTraP2 26.3.1", "known_error": "We have no test on bands as narrow as its holes', whose masses depend strongly on the functional, and whose real carriers often hop as small polarons, while in our tests the electrons' masses of 12 semiconductors were 8% off HSE06's."}, "notes": ["A carrier's mass is the harmonic mean over directions.", "The distance to the next band is the least at one k-point, among the states within 0.1 eV of the edge.", "Coordinates of k are in the reciprocal axes of the conventional cell.", "The remaining notes are on the crystal's structure and ground state.", "r²SCAN+rVV10 puts Cu's and Ag's filled d levels too high, so such a compound's gap is typically 1 to 2 eV too narrow, and can close."], "structure": {"cell": {"a": 5.564, "c": 10.364}, "sites": [["Ag", "2a", 0, 0, 0], ["Ga", "2c", 0, 0.5, 0.25], ["Cl", "8g", 0.2029, 0.2447, 0.368]], "relaxed_in": "r²SCAN+rVV10", "starting_structure": "a calculated one, made by putting other elements into a structure from the Materials Project or the Crystallography Open Database and relaxing it with the learned potential PET-OMat"}, "values": {"electron_mass_mₑ": 0.48, "electron_masses_by_direction_mₑ": {"in the ab plane": 0.48, "along c": 0.47}, "electron_density_of_states_mass_mₑ": 0.47, "effective_density_of_conduction_states_at_300_K_per_cm3": 8e+18, "conduction_bottom_at": "Γ", "distance_to_the_next_conduction_band_eV": 2.08, "hole_mass_mₑ": 9.5, "hole_masses_by_direction_mₑ": {"in the ab plane": 7.8, "along c": 17}, "hole_density_of_states_mass_mₑ": 14, "effective_density_of_valence_states_at_300_K_per_cm3": 1.3e+21, "valence_top_at": "zone-boundary point k = (0.5, 0.5, 0)", "distance_to_the_next_valence_band_eV": 0.0}, "ground_state": {"method": "r²SCAN+rVV10", "program": "dft", "energy_above_hull_meV_per_atom": 17, "magnetic_order": "none"}, "notes_on_the_results": {"notes": ["The remaining notes are on the crystal's structure and ground state.", "The crystal lies 17 meV per atom above another structure of this formula, one built by analogy with a form of LiGaCl₄, in space group P2_1/c."]}, "run_times": {"this_property": ["r²SCAN+rVV10 single point with band energies, 2 runs (6 atoms, 4×4×4 k-mesh): 8 s (bands at 67 k-points) and 10 s (bands at 140 k-points) on 4 vCPUs (AMD EPYC).", "r²SCAN+rVV10 single point with band energies, 3 runs (6 atoms, 4×4×4 k-mesh): from 5 s (bands at 295 k-points) to 10 s (bands at 320 k-points) on 16 vCPUs (AMD EPYC), summing to 22 s.", "BoltzTraP2, band interpolation and Boltzmann transport (6 atoms, 4 bands, 462 irreducible k-points): 7 s on 4 vCPUs (AMD EPYC).", "Together these used 7.5 vCPU-minutes."]}}